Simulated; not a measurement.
{"formula": "Al2BiAs", "space_group": "I-42d", "property": "orbital make-up of the electronic states", "method": {"name": "r²SCAN+rVV10, with Löwdin's projections of the states", "program": "our DFT code", "known_error": "In our tests on 61 crystals, our DFT code and VASP agreed within 0.05 eV on a centre and 1 point on a share nine times in ten, but another choice of orbitals often changes a share by 10 to 60% of itself, and typically moves a centre by 0.1 eV, or by 0.3 for an early metal's d and 0.7 for a metal's p."}, "notes": ["Our DFT code projects the states on free atoms' orbitals, made orthogonal by Löwdin's method, and our own script averages over energy, so counts and shares are approximate.", "A shell's centre is the mean energy of the middle 80% of its filled states, over all its element's atoms, and its marks are the means around their 10% and 90% points. Its count includes its share of the bonds, so a formally empty shell has one too.", "Energies are from the valence-band top, and states are counted down to −17 eV. A shell may have gaps between its marks, so its centre is a mean and needn't be a level. Weight in a distant band can pull a mark far out, and the centre too.", "The shares of the highest filled and the lowest empty state are means over any states that are degenerate with them. Those within 0.3 eV can differ, since a flatter band nearby can outweigh that state.", "These states are calculated without spin–orbit coupling, which would split Bi 6p.", "The remaining notes are on the crystal's structure and ground state.", "Without spin–orbit coupling, the gap in r²SCAN+rVV10 of a compound of Pb, Bi or Po can be far wider than the real one, as it is in PbTe and Bi₂Te₃.", "With spin–orbit coupling a gap in r²SCAN+rVV10 is usually too narrow, so it needn't be nearer the real one than the gap without."], "caution": "Some of these results are doubtful; see the notes after them.", "values": {"filled_shells": {"Al 3p": {"electrons_per_atom": 1.8, "centre_eV": null, "lower_mark_eV": null, "upper_mark_eV": -1.0}, "Bi 6s": {"electrons_per_atom": 1.5, "centre_eV": -10.79, "lower_mark_eV": -11.5, "upper_mark_eV": -7.9}, "Bi 6p": {"electrons_per_atom": 3.6, "centre_eV": -2.24, "lower_mark_eV": -5.3, "upper_mark_eV": -0.6}, "As 4s": {"electrons_per_atom": 1.4, "centre_eV": -11.28, "lower_mark_eV": -11.9, "upper_mark_eV": -7.8}, "As 4p": {"electrons_per_atom": 3.9, "centre_eV": -3.21, "lower_mark_eV": -5.5, "upper_mark_eV": -1.1}}, "shares_within_0.3_eV_of_the_valence_band_top_percent": {"Bi 6p": 49, "As 4p": 30, "Al 3p": 18, "the rest": 3}, "shares_within_0.3_eV_of_the_conduction_band_bottom_percent": {"Al 3p": 63, "Bi 6s": 12, "As 4s": 6, "Bi 6p": 2, "As 4p": 2, "the rest": 16}, "shares_of_the_highest_filled_state_percent": {"Bi 6p": 49, "As 4p": 32, "Al 3p": 16, "the rest": 3}, "shares_of_the_lowest_empty_state_percent": {"As 4s": 21, "Bi 6s": 15, "the rest": 63}}, "structure": {"cell": {"a": 6.004, "c": 11.914}, "sites": [["Al", "8d", 0.2852, 0.25, 0.125], ["Bi", "4a", 0, 0, 0], ["As", "4b", 0, 0, 0.5]], "relaxed_in": "r²SCAN+rVV10", "starting_structure": "a calculated one from the Alexandria database"}, "ground_state": {"method": "r²SCAN+rVV10", "program": "our DFT code", "energy_above_hull_meV_per_atom": 44, "magnetic_order": "none"}, "notes_on_the_results": {"notes": ["Part of Al 3p lies far down, among the s bands, which pull its lower mark down to −11.2 eV, and can pull its centre too, which comes out at −4.07 eV, so neither is given as a value.", "The rest of the states lies in shells that aren't named, such as most elements' outer s, or in no orbital, as between the atoms. At the lowest empty state it is so large that the named shells are a poor description."]}, "run_times": {"this_property": ["Our DFT code, r²SCAN+rVV10 single point with density of states (8 atoms, 5×5×5 k-mesh, 11×11×11 k-mesh for the density of states): 17 s on 16 vCPUs (AMD EPYC)."]}}